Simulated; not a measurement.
{"formula": "Th3Bi2N2", "space_group": "C2/m", "property": "optical response and colour of a metal", "method": {"name": "r²SCAN+rVV10", "program": "dft", "known_error": "In our tests on 21 metals, its reflectance near 633 nm missed the measured one by 4 percentage points in the median, but by 19 to 28 in copper, TiN and AuAl₂, and in an earlier test by 38 in VN."}, "notes": ["The spectrum is that of independent particles, without local fields or spin–orbit coupling. The free electrons' damping isn't calculated, but taken as 0.1 eV. The transitions between bands are smeared by 0.1 eV, and their lifetimes, which would smooth peaks and dips, are left out.", "A reflectance is a flat surface's at normal incidence, and the colour is that of its mirror reflection in daylight. They and ε are means over polarisations. The film is free-standing and has that mean ε, and the sunlight is AM1.5G. The sphere is far smaller than the wavelength, and a value for a range is a mean over photon energy."], "caution": "Some of these results are doubtful; see the notes after them.", "structure": {"cell": {"a": 12.863, "b": 4.19, "c": 7.858, "beta": 123.09}, "sites": [["Th", "2a", 0, 0, 0], ["Th", "4i", 0.1951, 0, 0.7717], ["Bi", "4i", 0.4274, 0, 0.6432], ["N", "4i", 0.2041, 0, 0.076]], "relaxed_in": "r²SCAN+rVV10", "starting_structure": "a calculated one from the Alexandria database"}, "values": {"unscreened_plasma_energy_of_free_electrons_eV": null, "polarisation_of_plasmon_and_onset": "none, as they are those of the mean ε", "lowest_plasmon_eV": null, "interband_onset_eV": 0.36, "reflectance_percent": {"450 nm": 45, "550 nm": 42, "633 nm": 42, "650 nm": 42}, "permittivity_at_633_nm": {"ε1": 15, "ε2": 11}, "interband_ε2": {"0.5 eV": 6.8, "0.75 eV": 10, "1 eV": 5.8, "1.25 eV": 8.3, "1.5 eV": 8.2, "2 eV": 11, "3 eV": 18, "5 eV": 10}, "colour_CIELAB": {"L*": 71, "a*": 1, "b*": -3, "C*": 3}, "sunlight_absorbed_by_an_opaque_piece_percent": 58, "daylight_through_a_10_nm_film_percent": 30, "width_of_hyperbolic_range_eV": 0.0, "absorption_of_a_small_sphere_in_water_um2_per_um3": {"400 to 700 nm": 8.2, "700 to 1350 nm": 2.3}, "mean_interband_ε2_from_800_to_2500_nm": 8.2}, "ground_state": {"method": "r²SCAN+rVV10", "program": "dft", "energy_above_hull_meV_per_atom": 0, "magnetic_order": "none"}, "notes_on_the_results": {"notes": ["In this method it is a semimetal, whose few free carriers depend on how the Fermi level is smeared. Their plasma energy comes out about 0.5 eV (0.7 along b, 0.5 at 3° from c and 0.2 nearly perpendicular to the bc plane), which is too rough to count as a value, and the plasmon gets none either.", "Up to 8 eV, the mean ε₂ of the transitions between bands has local peaks of 12 at 0.7 eV and 18 at 3.0 eV. It first reaches 1 at 0.36 eV.", "At 633 nm, depending on the polarisation, the reflectance runs from 40 to 45%, a contrast of 5 points.", "The absorption of a small sphere of it in water has no strong, clear peak between 0.5 and 5 eV, but rises to 47 μm² per μm³ by 5 eV. The sphere's plasmon needs ε₁ near −3.5 and a small ε₂.", "From 5.18 eV to 5.62 eV, ε₁ is negative for one polarisation and positive for another, and that is the widest of several such stretches. But to count as hyperbolic it has to be larger in size than ε₂ in both, and no such range is 0.05 eV wide. Within that stretch it comes nearest at 5.28 eV, where ε is −2.4 + 9.3i along a and 0.42 + 10i perpendicular to the ab plane.", "The remaining notes are on the crystal's structure and ground state.", "The ground state's bands, in r²SCAN+rVV10, touch or overlap only slightly, and that functional can close a real gap.", "Spin–orbit coupling takes the ground state's density of states at the Fermi level from 0.03 to 0.06 per eV per atom."]}, "run_times": {"this_property": ["r²SCAN+rVV10 single point with independent-particle optics (7 atoms, 384 k-points, 96-point k-mesh for the optics, 125 bands, k·p interpolation between the k-points): 36 s on 16 vCPUs (Intel Xeon)."]}}